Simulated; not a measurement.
{"formula": "Sr3In4Pb", "space_group": "Cmcm", "property": "electric field gradients and quadrupole couplings", "method": {"name": "r²SCAN", "program": "dft", "known_error": "In our tests on 74 crystals, 83 quadrupole couplings of various elements lay typically 10% from the measured ones, and within 25% four times in five, though small ones can be far off."}, "notes": ["The gradients are for atoms at rest. Vzz is the tensor's principal value of largest size. A coupling is the size of eQVzz/h, for the isotope's tabulated quadrupole moment Q (Stone, IAEA, INDC(NDS)-0833, 2021). A site's number counts its element's sites in the structure's order.", "Spin–orbit coupling is left out, which can move the gradients at and beside In and Pb. In our tests it moved some heavy elements' by next to nothing, and Bi's in Bi₂Se₃ by over half.", "We haven't compared a gradient at Pb with measurement, so the known error doesn't cover it."], "caution": "Some of these results are doubtful; see the notes after them.", "values": {"sites": {"Sr1": {"Vzz_1e21_V_per_m2": -1.37, "asymmetry": 0.85, "isotope": "87Sr", "quadrupole_coupling_size_MHz": 10.1, "highest_NQR_line_MHz": 1.58}, "Sr2": {"Vzz_1e21_V_per_m2": 2.08, "asymmetry": 0.43, "isotope": "87Sr", "quadrupole_coupling_size_MHz": 15.4, "highest_NQR_line_MHz": 2.52}, "In1": {"Vzz_1e21_V_per_m2": -3.42, "asymmetry": 0.12, "Vzz_axis": "at 47° to its shortest bond (to In)", "isotope": "115In", "quadrupole_coupling_size_MHz": 63.9, "highest_NQR_line_MHz": 10.6}, "In2": {"Vzz_1e21_V_per_m2": 2.85, "asymmetry": 0.95, "Vzz_axis": "at 68° to its shortest bond (to In)", "isotope": "115In", "quadrupole_coupling_size_MHz": 53.2, "highest_NQR_line_MHz": 8.18}, "Pb": {"Vzz_1e21_V_per_m2": -42.5, "asymmetry": 0.49}}}, "structure": {"cell": {"a": 5.126, "b": 11.876, "c": 16.624}, "sites": [["Sr", "4c", 0, 0.1365, 0.25], ["Sr", "8f", 0, 0.4071, 0.1079], ["In", "8f", 0, 0.115, 0.0347], ["In", "8f", 0, 0.2941, 0.5968], ["Pb", "4c", 0, 0.8438, 0.25]], "relaxed_in": "r²SCAN", "starting_structure": "a calculated one from the Materials Project"}, "ground_state": {"method": "r²SCAN", "program": "dft", "energy_above_hull_meV_per_atom": 14, "magnetic_order": "none"}, "notes_on_the_results": {"notes": ["By Löwdin's projections, In1's p orbital along the axis of Vzz holds 0.78 electrons, and the two across it 0.71 each on average; In2's p orbital along the axis of Vzz holds 0.68 electrons, and the two across it 0.75 each on average. These counts move charge from anions to cations, so they compare only between sites with like neighbours, and to about 0.03 electron. In our tests an imbalance of under 0.2 electron followed the gradient poorly.", "At Sr1, Sr2 and Pb, a coarser mesh of k-points may change the gradient by up to a quarter, or by 0.04 × 10²¹ V/m² where it is small.", "Where the asymmetry is near 1, Vzz's sign and axis say little."]}, "run_times": {"this_property": ["r²SCAN single point with electric field gradients, 2 runs (16 atoms): 20 s (225 k-points) and 34 s (480 k-points) on 16 vCPUs (AMD EPYC).", "r²SCAN single point (16 atoms, 225 k-points): 27 s on 16 vCPUs (AMD EPYC).", "Together these used 22 vCPU-minutes."]}}